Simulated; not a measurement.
{"formula": "AgSnO(AsO4)", "space_group": "C2/c", "property": "core-level shift in X-ray photoemission", "of": {"line": "O 1s", "reference": "IrO₂, in space group 136"}, "method": {"name": "r²SCAN without spin–orbit coupling, with a core electron taken out of one atom in a supercell of 96 atoms, and the valence electrons relaxed (ΔSCF). Our own script subtracts the reference crystal's result", "program": "VASP 6.6.1, with our DFT code and pydefect 0.10.1 for a charged supercell's images", "known_error": "In our tests on 16 lines of oxides with a gap, 11 shifts were 0.4 to 1.5 eV above the measured ones, by 1.1 on average, and the others, which were Ti's and those of the narrow-gap Bi₂O₂Se, were up to 0.8 below them."}, "notes": ["The hole leaves the supercell charged. The screening part includes a correction of +0.47 eV for its periodic images, with the electrons' permittivity of 3.8 to 4.0 that our DFT code gives in r²SCAN.", "Counted from the valence band's top, as the known error's measurements of such crystals are too, a shift tells as much of that top as of the atom's charge. Counted from the Fermi level, as most spectra are, the line would lie higher by up to that top's real distance from the conduction band. The top is r²SCAN's, whose error differs between kinds of state, so a small shift between two crystals with unlike tops may be the functional's.", "The sites of O are numbered as the structure lists them, and a value without a site is the mean over its atoms.", "A positive shift is a higher binding energy than the reference's. The initial-state part is from the level's depth in the ground state, and the screening part is positive where the hole is screened less well than in the reference. Satellites, vibrations and surfaces are left out.", "The level's depth is from the crystal's own cell, and the screening part from two runs of the supercell with the same settings, with the hole and without. There the hole's atom is a species of its own, and the others may have softer PAW files.", "The reference was calculated at its measured structure.", "The remaining notes are on the crystal's structure and ground state.", "r²SCAN puts Cu's and Ag's filled d levels too high, so such a compound's gap is typically 0.8 to 1.5 eV too narrow, and can close."], "values": {"binding_energy_from_the_valence_band_top_eV": 530.05, "binding_energy_shift_eV": 0.05, "initial_state_part_eV": -1.71, "screening_part_eV": 1.76, "binding_energy_from_the_valence_band_top_by_site_eV": {"O1": 529.15, "O2": 530.32, "O3": 530.24}, "binding_energy_shift_by_site_eV": {"O1": -0.85, "O2": 0.32, "O3": 0.24}, "initial_state_part_by_site_eV": {"O1": -2.51, "O2": -1.45, "O3": -1.56}, "screening_part_by_site_eV": {"O1": 1.66, "O2": 1.77, "O3": 1.8}, "counted_from": "the valence band's top", "reference_counted_from": "the Fermi level"}, "structure": {"cell": {"a": 6.998, "b": 9.05, "c": 7.32, "beta": 114.95}, "sites": [["Ag", "4e", 0, 0.3321, 0.25], ["Sn", "4a", 0, 0, 0], ["As", "4e", 0, 0.6819, 0.25], ["O", "4e", 0, 0.0788, 0.25], ["O", "8f", 0.1032, 0.2114, 0.6235], ["O", "8f", 0.1838, 0.4315, 0.9159]], "relaxed_in": "r²SCAN", "starting_structure": "a calculated one from the Alexandria database"}, "ground_state": {"method": "r²SCAN", "program": "our DFT code", "energy_above_hull_meV_per_atom": 2, "magnetic_order": "none"}, "run_times": {"this_property": ["Our DFT code, r²SCAN DFPT permittivity and Born charges with their ground state (16 atoms, 180 k-points, further k-points of its own for the field's response): 78 s on 16 vCPUs (AMD EPYC).", "pydefect, image-charge correction: 2 s on 4 vCPUs (AMD EPYC).", "Its runs, timed or not, include those on its reference."]}}